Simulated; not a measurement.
{"formula": "Bi3Ir3O11", "space_group": "Pn-3", "property": "Mössbauer parameters", "of": {"nucleus": "193Ir"}, "method": {"name": "r²SCAN", "program": "dft", "known_error": "These runs use the DFT code's usual PAW data, as the ground state did."}, "notes": ["The hyperfine field rests on the calculated magnetic order, leaves out its orbital and dipolar parts, which can be as large, and isn't given as a value. It has hardly been tested at this nucleus, and may be several times off.", "Spin–orbit coupling is left out, which can move the gradients at and beside Bi and Ir. In our tests it moved some heavy elements' by next to nothing, and Bi's in Bi₂Se₃ by over half.", "The gradients are those of the magnetic state, whose order, uneven filling of the orbitals or slight distortion can give a site a gradient or an asymmetry that the structure's symmetry forbids.", "The gradient at Ir depends on how its open d shell is filled, which spin–orbit coupling, left out here, can change. In our tests on four salts of Fe with nearly degenerate d orbitals, the splittings were mostly 1.6 to 3 times too large.", "Where the asymmetry is near 1, the signs and Vzz's axis say little.", "The remaining notes are on the crystal's structure and ground state.", "Without a U, r²SCAN can turn an insulating oxide or halide with moments into a metal.", "r²SCAN can give a metal moments that are too large, or that the real one lacks, and can choose the wrong order."], "structure": {"origin_choice": 2, "cell": {"a": 9.401}, "sites": [["Bi", "4b", 0, 0, 0], ["Bi", "8e", 0.3825, 0.3825, 0.3825], ["Ir", "12g", 0.0918, 0.75, 0.25], ["O", "8e", 0.1477, 0.1477, 0.1477], ["O", "12f", 0.6099, 0.25, 0.25], ["O", "24h", 0.0406, 0.084, 0.7561]], "relaxed_in": "r²SCAN", "starting_structure": "a calculated one from the Materials Project"}, "values": {"sites": {"Ir": {"isomer_shift_mm_per_s": -0.78, "quadrupole_splitting_mm_per_s": 2.78, "Vzz_1e21_V_per_m2": 16.2, "asymmetry": 0.84, "Vzz_axis": "towards a neighbouring O", "contact_hyperfine_field_T": null}}}, "ground_state": {"method": "r²SCAN", "program": "dft", "energy_above_hull_meV_per_atom": 0, "magnetic_order": "antiferromagnetic"}, "notes_on_the_results": {"notes": ["The parameters are for atoms at rest. Velocities are for the γ ray of 73 keV. The splitting has the sign of eQVzz, for the ground level's tabulated quadrupole moment Q of +751 mb (Stone, IAEA, INDC(NDS)-0833, 2021).", "At Ir the calculation gives a contact hyperfine field of size 26.3 T.", "By Löwdin's projections in the DFT code, Ir's d orbitals hold 7.00 electrons, and dxy + dx²−y² − (dxz + dyz)/2 − dz² is +0.26, with z along the axis of Vzz. These counts move charge from anions to cations, so they compare only between sites with like neighbours, and to about 0.03 electron. A positive imbalance makes Vzz more positive, but uneven p orbitals, which aren't counted, often outweigh it.", "The isomer shift is against Ir metal, from the density at the nucleus by a straight line that is fitted to the measured shifts of 7 sites. So few sites make the known error itself unsure, and five of them are complex ions, which we calculated in salts of our own choice."]}, "run_times": {"this_property": ["r²SCAN single point with electric field gradients (68 atoms, 128 k-points, spin-polarised): 4.2 min on 16 vCPUs (Intel Xeon).", "r²SCAN single point with electric field gradients on a coarser k-mesh as a check (68 atoms, 5×5×5 k-mesh, spin-polarised): 2.5 min on 16 vCPUs (Intel Xeon).", "r²SCAN single point (68 atoms, 108 k-points, spin-polarised): 7.5 min on 16 vCPUs (Intel Xeon).", "Together these used 3.8 vCPU-hours."]}}